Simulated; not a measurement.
{"formula": "Lu2Mo3O12", "space_group": "C2/c", "property": "dielectric response", "method": {"name": "r²SCAN perturbation theory, at 0 K", "program": "dft", "known_error": "In our tests against measurements, in r²SCAN, electronic permittivities under 5, in transition metals' compounds, were typically 10% off (4 crystals), and static ones under 20 were 4% off (85, mostly measured at room temperature)."}, "notes": ["The indices and the reflectance, at normal incidence, hold well below the gap and above the vibrations, and the polarisability is by Clausius and Mossotti's relation. A single permittivity is a mean over directions, and the single index and the reflectance follow from the mean electronic permittivity. The principal indices are listed lowest first, and the birefringence is their spread.", "Tensors have x along a and y in the plane of a and b, and a Born tensor is that of the atom at its site's listed position, with a row for each direction of the field. An element's sites are numbered in the structure's order.", "The listed frequencies are harmonic, at Γ and transverse, with each degenerate set given once. Stability away from Γ wasn't calculated.", "The remaining notes are on the crystal's structure and ground state.", "In a wide-gap oxide of Ti, V, Nb, Ta, Mo or W, the gap in r²SCAN is typically 0 to 15% below the measured edge of absorption, by our tests."], "caution": "Some of these results are doubtful; see the notes after them.", "values": {"static_permittivity": 12.4, "electronic_permittivity": 4.26, "ionic_permittivity": 8.15, "refractive_index": 2.06, "principal_refractive_indices": [2.039, 2.05, 2.1], "birefringence": 0.06, "reflectance_below_the_gap": 0.12, "electronic_polarisability_Å3_per_formula_unit": 27.2, "static_permittivity_tensor": [[13.9, 0, 1.1], [0, 10.6, 0], [1.1, 0, 12.7]], "electronic_permittivity_tensor": [[4.35, 0, 0.11], [0, 4.2, 0], [0.11, 0, 4.22]], "born_charges_e": [{"site": "Lu", "mean": 4.52, "tensor": [[4.71, 0.15, -0.31], [-0.07, 4.16, -0.29], [0.24, -0.04, 4.71]]}, {"site": "Mo1", "mean": 4.84, "tensor": [[4.25, 0, 0.76], [0, 5.07, 0], [-0.28, 0, 5.19]]}, {"site": "Mo2", "mean": 5.1, "tensor": [[5.59, -0.22, 0.55], [-0.21, 4.99, -0.16], [0.13, -0.62, 4.71]]}, {"site": "O1", "mean": -2.06, "tensor": [[-3.24, -0.68, 0.08], [-0.79, -1.84, -0.51], [-0.09, -0.72, -1.11]]}, {"site": "O2", "mean": -1.71, "tensor": [[-1.1, -0.25, -0.37], [-0.51, -2.47, -1.22], [-0.35, -1.13, -1.57]]}, {"site": "O3", "mean": -2.18, "tensor": [[-1.22, -0.39, -0.51], [-0.48, -2.09, -0.91], [-0.42, -0.83, -3.23]]}, {"site": "O4", "mean": -2.31, "tensor": [[-3.83, -0.74, 0.13], [-0.63, -1.93, 0.23], [0.16, 0.08, -1.17]]}, {"site": "O5", "mean": -1.75, "tensor": [[-2.02, 1.24, 0.26], [1.12, -1.97, -0.41], [0.4, -0.34, -1.27]]}, {"site": "O6", "mean": -2.02, "tensor": [[-1.02, -0.31, -0.21], [-0.14, -1.39, 0.9], [0.06, 0.75, -3.66]]}], "infrared_active_frequencies_cm-1": [53, 65, 105, 110, 112, 122, 125, 127, 141, 155, 164, 168, 191, 204, 213, 214, 233, 236, 249, 273, 279, 305, 317, 327, 327, 333, 349, 356, 380, 397, 406, 413, 423, 433, 477, 485, 673, 674, 727, 737, 756, 768, 823, 864, 877, 919, 922, 928], "permittivity_that_each_adds": [0.01, 0.01, 0.0, 0.39, 0.01, 0.06, 0.24, 0.47, 0.0, 1.55, 1.39, 0.37, 0.03, 0.03, 0.17, 0.01, 0.05, 0.23, 0.14, 0.02, 0.34, 0.1, 0.16, 0.0, 0.31, 0.07, 0.0, 0.18, 0.01, 0.0, 0.0, 0.0, 0.0, 0.1, 0.04, 0.07, 0.58, 0.0, 0.22, 0.21, 0.11, 0.12, 0.19, 0.07, 0.01, 0.01, 0.03, 0.02], "other_optical_frequencies_cm-1": [80, 82, 95, 97, 106, 108, 120, 123, 127, 150, 162, 165, 176, 176, 193, 206, 211, 214, 237, 248, 256, 279, 283, 289, 307, 315, 337, 360, 363, 380, 384, 397, 406, 413, 413, 413, 425, 501, 503, 734, 738, 752, 758, 793, 800, 827, 851, 906, 914, 915, 927], "highest_polar_longitudinal_frequency_cm-1": 959}, "structure": {"cell": {"a": 7.421, "b": 11.173, "c": 11.193, "beta": 109.12}, "sites": [["Lu", "8f", 0.1669, 0.123, 0.0902], ["Mo", "4e", 0, 0.8716, 0.25], ["Mo", "8f", 0.1492, 0.388, 0.5594], ["O", "8f", 0.0569, 0.4613, 0.9159], ["O", "8f", 0.0515, 0.2809, 0.4439], ["O", "8f", 0.1299, 0.207, 0.8934], ["O", "8f", 0.133, 0.0463, 0.457], ["O", "8f", 0.1729, 0.0381, 0.7205], ["O", "8f", 0.2348, 0.313, 0.7067]], "relaxed_in": "r²SCAN", "starting_structure": "a guess, made by putting other elements into another crystal's structure, and relaxing or resizing it with learned potentials"}, "ground_state": {"method": "r²SCAN", "program": "dft", "energy_above_hull_meV_per_atom": 8, "magnetic_order": "none"}, "notes_on_the_results": {"notes": ["The k-mesh may be coarse for the vibrations. It wasn't refined further, since a small error in their forces would change the static permittivity by under 4%.", "Of the 8.15 that the ions add to the mean permittivity, 1.55 comes from the vibration at 155 cm⁻¹ (kinetic energy 49% O, 38% Lu and 13% Mo) and 1.39 from that at 164 cm⁻¹ (57% O, 27% Lu and 16% Mo). The lowest vibration that adds 0.1 or more is at 110 cm⁻¹ (59% Mo, 24% O and 17% Lu), and adds 0.39. The polar vibrations' mean frequency, weighted by what each adds and taken over inverse squares, is 184 cm⁻¹.", "The lowest optical vibration's kinetic energy is 50% Lu, 31% Mo and 19% O, and the highest one's 87% O and 13% Mo.", "The structure's symmetry forbids piezoelectricity.", "The remaining notes are on the crystal's structure and ground state.", "The crystal lies 8 meV per atom above another structure of this formula, one from the Materials Project in space group Pbcn."]}, "run_times": {"this_property": ["r²SCAN DFPT Γ-point phonons, permittivity and Born charges with their ground state (34 atoms, 24 k-points, further k-points of its own for the field's response): 2.6 min on 16 vCPUs (AMD EPYC)."]}}